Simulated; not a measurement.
{"formula": "Cs3YAc2O6", "space_group": "C2/m", "property": "band gap", "method": {"name": "HSE06, without phonons or spin–orbit coupling, but for the values that name the coupling", "program": "dft", "known_error": "In our tests on 150 semiconductors to which it gave 1 to 4 eV, HSE06 missed the measured gap by 0.3 eV on average, and was up to about 1 eV too narrow in ionic ones."}, "notes": ["HSE06's band edges were sought on its k-mesh, at points where the ground state's bands lie at or near their edges, and where its own levels pointed to a narrower gap. So a place that symmetry doesn't fix is usually taken from those bands, and is only rough.", "The change that spin–orbit coupling makes to the gap is from HSE06 made self-consistent with it.", "In our tests on 16 gaps under 4 eV, HSE06 with the coupling was 0.2 eV narrower than measured on average, and it can be 1 eV narrower in an ionic crystal.", "Coordinates of k are in the reciprocal axes of the conventional cell."], "structure": {"cell": {"a": 6.534, "b": 11.312, "c": 7.246, "beta": 107.39}, "sites": [["Cs", "2a", 0, 0, 0], ["Cs", "4g", 0, 0.3362, 0], ["Y", "2d", 0, 0.5, 0.5], ["Ac", "4h", 0, 0.1669, 0.5], ["O", "4i", 0.2467, 0, 0.6725], ["O", "8j", 0.2121, 0.3448, 0.6707]], "relaxed_in": "r²SCAN", "starting_structure": "a calculated one from the Alexandria database"}, "values": {"band_gap_eV": 3.82, "gap_type": "indirect, but nearly direct", "valence_top_at": "near k = (0.42, 0, 0.31)", "conduction_bottom_at": "zone-boundary point k = (0, 1, 0)", "least_direct_gap_eV": 3.84, "least_direct_gap_at": "zone-boundary point k = (0, 1, 0)", "band_gap_with_spin_orbit_eV": 3.61, "gap_type_with_spin_orbit": "direct, or nearly so", "least_direct_gap_with_spin_orbit_eV": 3.61}, "ground_state": {"method": "r²SCAN", "program": "dft", "energy_above_hull_meV_per_atom": 15, "band_gap_eV": 2.91, "band_gap_with_spin_orbit_eV": 2.71, "magnetic_order": "none"}, "run_times": {"this_property": ["HSE06 single point with band energies, 2 runs (12 atoms): 17 s (18 k-points, bands at 2 k-points) and 19 s (36 k-points, bands at 4 k-points) on 16 vCPUs (Intel Xeon).", "HSE06+SOC single point with band energies (12 atoms, 18 k-points, bands at 2 k-points): 5.0 min on 32 vCPUs (Intel Xeon).", "Together these used 2.8 vCPU-hours."]}}